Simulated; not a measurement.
{"formula": "MoRh2Pt", "space_group": "Amm2", "property": "relaxed structure and formation energy", "method": {"name": "r²SCAN", "program": "dft", "known_error": "On alloys and other crystals with few anions or none in our tests, it missed measured formation enthalpies by 0.05 eV per atom and volumes by 1.5% on average. Its competing phases and elements may have used any of our builds. Put on one zero, their energies agreed within 0.13 meV per atom in nine of ten, but about one magnetic run in fifty ended in another state."}, "notes": ["A learned potential took the relaxation's first steps, and DFT finished it. No distortion of lower symmetry was looked for, except any that an order of spins or orbitals brings, so the crystal may be unstable against one.", "The values with spin–orbit coupling rest on a further run, with no atom moved. All the others leave it out.", "The hull is built from a list of measured and predicted phases of these elements, in the same method. Most of those were relaxed by a learned potential and then loosely by DFT, which in a few left the potential's cell as it was.", "In our tests the cohesive energies of 22 transition metals missed by 0.4 eV per atom on average, and a compound carries its elements' errors in proportion.", "The states at the Fermi level are averaged over about 0.1 eV.", "A label such as Mo1 counts that element's sites, in the structure's order.", "The formation energy is relative to bcc Mo, fcc Rh and fcc Pt.", "Our list of phases has no other structure of this formula, so none was compared."], "values": {"formation_energy_eV_per_atom": -0.259, "energy_above_hull_meV_per_atom": 29, "cohesive_energy_eV_per_atom": 5.81, "band_gap_eV": 0.0, "states_at_fermi_level_per_eV_per_atom": 0.87, "unenhanced_sommerfeld_coefficient_mJ_per_K2_per_mol_of_atoms": 2.06, "density_g_per_cm3": 14.31, "volume_Å3_per_atom": 14.41, "magnetic_order": "none", "formation_energy_with_spin_orbit_eV_per_atom": -0.259, "band_gap_with_spin_orbit_eV": 0.0, "states_at_fermi_level_with_spin_orbit_per_eV_per_atom": 0.87, "dimensions_of_bonding": 3, "is_polar": true, "nearest_neighbours_Å": {"Mo–Rh": 2.68, "Rh–Pt": 2.72}, "neighbours": {"Mo1": "8 Rh at 2.69 to 2.81 Å and 4 Pt at 2.72 Å [anticuboctahedron]", "Mo2": "8 Rh (2 at 2.68, 4 at 2.71 and 2 at 2.74 Å) and 4 Pt at 2.76 Å [anticuboctahedron]", "Rh1": "4 Mo (2 at 2.68 and 2 at 2.74 Å), 4 Rh (2 at 2.71 and 2 at 2.81 Å) and 4 Pt at 2.73 Å [anticuboctahedron]", "Rh2": "4 Mo (2 at 2.69 and 2 at 2.74 Å), 4 Rh at 2.70 Å and 4 Pt at 2.76 Å [anticuboctahedron]", "Rh3": "4 Mo (1 at 2.70, 2 at 2.71 and 1 at 2.81 Å), 6 Rh at 2.70 to 2.81 Å and 2 Pt at 2.72 Å [anticuboctahedron]", "Pt": "6 Rh (2 at 2.72, 2 at 2.73 and 2 at 2.76 Å), 4 Mo (2 at 2.72 and 2 at 2.76 Å) and 2 Pt at 2.72 and 2.77 Å [anticuboctahedron]"}, "shortest_distances_of_other_pairs_Å": {"Mo–Mo": 3.84}, "lowest_mixture_of_other_formulas": [{"formula": "MoRh3", "space_group": "P6_3/mmc", "share_of_atoms": 0.5, "formation_energy_eV_per_atom": -0.262, "structure_is_from": "the Materials Project"}, {"formula": "MoPt2", "space_group": "Immm", "share_of_atoms": 0.312, "formation_energy_eV_per_atom": -0.387, "structure_is_from": "the Materials Project"}, {"formula": "MoRh6Pt2", "space_group": "Fmm2", "share_of_atoms": 0.188, "formation_energy_eV_per_atom": -0.197, "structure_is_from": "our own calculations"}], "energy_above_that_mixture_meV_per_atom": 29}, "structure": {"cell": {"a": 4.39, "b": 5.489, "c": 9.567}, "sites": [["Mo", "2a", 0, 0, 0], ["Mo", "2b", 0.5, 0, 0.3394], ["Rh", "2a", 0, 0, 0.5008], ["Rh", "2b", 0.5, 0, 0.8382], ["Rh", "4d", 0, 0.25, 0.2566], ["Pt", "4e", 0.5, 0.2481, 0.0888]], "relaxed_in": "r²SCAN", "before_relaxation": {"source": "a calculated one from the Open Quantum Materials Database", "space_group": "Amm2", "cell": {"a": 4.413, "b": 5.525, "c": 9.608}, "sites": [["Mo", "2a", 0, 0, 0], ["Mo", "2b", 0.5, 0, 0.3382], ["Rh", "2a", 0, 0, 0.5001], ["Rh", "2b", 0.5, 0, 0.8373], ["Rh", "4d", 0, 0.2499, 0.2557], ["Pt", "4e", 0.5, 0.2481, 0.088]]}}, "notes_on_the_results": {"notes": ["No lower state came from starting with parallel or opposed spins."]}, "run_times": {"relaxation_and_ground_state": ["The learned potential PET-MAD, first guess at the structure, which DFT may not use (8 atoms): 10 s on 4 vCPUs (AMD EPYC).", "r²SCAN single point, 21 runs: from 15 s (8 atoms, 256 k-points, light settings) to 68 s (8 atoms, 256 k-points, spin-polarised, light settings) on 4 vCPUs, summing to 10 min.", "r²SCAN relaxation, 2 runs (8 atoms): 13 s (336 k-points, 5 steps) and 24 s (768 k-points, 3 steps) on 16 vCPUs (Intel Xeon).", "r²SCAN single point with band energies (8 atoms, 360 k-points, bands at 311 k-points): 26 s on 16 vCPUs (Intel Xeon).", "r²SCAN single point with density of states (8 atoms, 189 k-points, 1,512-point k-mesh for the density of states): 16 s on 16 vCPUs (Intel Xeon).", "r²SCAN+SOC single point with density of states (8 atoms, 189 k-points, 1,512-point k-mesh for the density of states): 68 s on 16 vCPUs (Intel Xeon).", "Together these used 80 vCPU-minutes."]}}